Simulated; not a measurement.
{"material": "Pt₃Sn(111) on GaN(10−10) (wurtzite structure)", "family": "metal films on covalent crystals", "design": {"metal": "Pt3Sn(111)", "substrate": "GaN(10-10)"}, "interface": "Pt₃Sn(111) on GaN(10−10) (wurtzite structure)", "metal_structure": "L1₂", "model": "A clean film on a clean face, at 0 K. It is strained to a common cell with at least six of its atoms to a layer, and never to a smaller one or a multiple of that, even where the two lattices match, so it usually meets the face at many different sites. The work of adhesion is the work to part them, or twice the metal's surface energy if that is less. The contact angle follows from it by the Young–Dupré equation.", "method": "r²SCAN+rVV10 with PAW at 450 eV, in the DFT code. The learned potential PET-MAD searched for the face's reconstruction and the film's placing, and DFT relaxed the lowest that it found, with the ceramic's lower half held and the film's outer layers rigid. There is no dipole correction. Each material's crystal and surface energy, and an insulator's band edges, were calculated once beforehand, and aren't among this design's timed runs.", "check_against_measurements": {"summary": "This method failed its check. The work of adhesion was compared with published wetting, mostly read at second hand. Nearly all is of liquid drops, whose works were divided by 0.78, the median ratio of the liquids' measured tensions to the calculated surface energies. On 27 pairs, changes were 0.65 J/m² off, where 0.45 was allowed and predicting none gives 0.61, and the values were 0.7 J/m² too high on average, perhaps because the measured faces were oxidised. Changes of metal on one crystal were 0.44 off, against 0.70, and changes of crystal 0.92, against 0.36. The angle was not scored, and the height and the barrier are unchecked. Only six of the listed crystals were compared, and no film of Sb, Bi or a compound.", "properties": {}}, "warnings": ["To fit the cell, the film is strained by over 7% in one direction, far more than a thick film would hold. The work to part is that strained film's, while the metal's surface energy, which sets the contact angle and caps the work of adhesion, is the unstrained one.", "The film is perfectly ordered, and none of its elements is let gather at a face. Its contact angle is only formal."], "work_of_adhesion_J_per_m2": 2.3, "work_to_part_J_per_m2": 2.3, "work_to_part_before_sides_relax_J_per_m2": 3.17, "work_to_part_by_PET_MAD_J_per_m2": 1.75, "given_back_as_sides_relax_J_per_m2": {"film": 0.23, "ceramic": 0.63}, "contact_angle_degrees": 70, "metal_surface_energy_J_per_m2": 1.71, "ceramic_surface_energy_mean_of_both_faces_J_per_m2": 2.07, "first_layer_above_highest_ceramic_atom_angstrom": 2.19, "first_layer_to_nearest_ceramic_atom": {"Pt–Ga": {"least_angstrom": 2.48, "mean_angstrom": 2.79, "film_atoms": 9, "film_atoms_near_the_least": 6, "near_means_within_angstrom": 0.35}, "Pt–N": {"least_angstrom": 2.19, "mean_angstrom": 3.1, "film_atoms": 9, "film_atoms_near_the_least": 2, "near_means_within_angstrom": 0.35}, "Sn–Ga": {"least_angstrom": 3.05, "mean_angstrom": 3.06, "film_atoms": 3, "film_atoms_near_the_least": 3, "near_means_within_angstrom": 0.35}, "Sn–N": {"least_angstrom": 2.15, "mean_angstrom": 2.17, "film_atoms": 3, "film_atoms_near_the_least": 3, "near_means_within_angstrom": 0.35}}, "in_the_top_angstrom_of_a_cell_of_the_bare_face": "2 N and 2 Ga", "area_angstrom2": 82.1, "film_principal_strains": [0.0755, -0.0856], "angle_as_laid_between_film_shortest_in_plane_bond_and_face_shortest_repeat_degrees": 0.0, "k_mesh": [4, 2, 1], "electron_barrier_with_HSE06_edges_eV": 1.73, "ceramic_HSE06_gap_on_its_mesh_eV": 3.25, "barrier_range_over_the_middle_atoms_eV": 0.47, "barrier_definition": "The bulk's HSE06 conduction edge, lined up on the electrostatic potential at the slab's middle atoms, less the slab's r²SCAN+rVV10 Fermi level. The range is the span of those atoms' line-ups. That span is between single sites of a thin, relaxed slab, and isn't the mean's error. In 173 test designs the innermost atoms alone moved the mean by at most about 0.25 eV.", "bulk_HSE06_and_r2SCAN_edges_seconds_on_16_CPUs": 12, "crystals": ["Pt₃Sn is indexed in Pm-3m, with a = 4.010 Å, as DFT relaxed it. It started from the Crystallography Open Database's entry 1523555, which PET-MAD relaxed first."], "structure_relaxed_by_PET_MAD": {"cell_angstrom": [[3.176, 5.173, 0.0], [-12.705, 5.173, 0.0], [0.0, 0.0, 26.76]], "elements": ["Ga", "Ga", "Ga", "Ga", "Ga", "N", "N", "N", "N", "N", "Ga", "Ga", "Ga", "Ga", "Ga", "N", "N", "N", "N", "N", "Ga", "Ga", "Ga", "Ga", "Ga", "N", "N", "N", "N", "N", "Ga", "Ga", "Ga", "Ga", "Ga", "N", "N", "N", "N", "N", "Ga", "Ga", "Ga", "Ga", "Ga", "N", "N", "N", "N", "N", "Ga", "Ga", "Ga", "Ga", "Ga", "N", "N", "N", "N", "N", "Pt", "Pt", "Pt", "Pt", "Pt", "Pt", "Pt", "Pt", "Pt", "Sn", "Sn", "Sn", "Pt", "Pt", "Pt", "Pt", "Pt", "Pt", "Pt", "Pt", "Pt", "Sn", "Sn", "Sn", "Pt", "Pt", "Pt", "Pt", "Pt", "Pt", "Pt", "Pt", "Pt", "Sn", "Sn", "Sn", "Pt", "Pt", "Pt", "Pt", "Pt", "Pt", "Pt", "Pt", "Pt", "Sn", "Sn", "Sn"], "positions_angstrom": [[-9.53, 5.331, 5.717], [-6.354, 5.331, 5.717], [-3.177, 5.331, 5.717], [-0.001, 0.158, 5.717], [-0.001, 5.331, 5.717], [-9.53, 7.125, 5.5], [-6.354, 7.125, 5.5], [-3.178, 7.125, 5.5], [-0.002, 1.953, 5.5], [-3.178, 1.953, 5.5], [-7.942, 7.743, 6.298], [-4.766, 7.743, 6.298], [-4.766, 2.57, 6.298], [-11.118, 7.743, 6.298], [-1.59, 2.57, 6.298], [-7.942, 9.685, 6.34], [-7.942, 4.512, 6.34], [-4.765, 4.512, 6.34], [1.587, 4.512, 6.34], [-1.589, 4.512, 6.34], [-7.941, 5.181, 8.232], [-4.764, 5.181, 8.232], [-1.588, 5.181, 8.232], [-11.117, 5.181, 8.232], [1.588, 5.181, 8.232], [-7.941, 7.13, 8.232], [-4.764, 7.13, 8.232], [-4.764, 1.957, 8.232], [-11.117, 7.13, 8.232], [-1.588, 1.957, 8.232], [-9.526, 7.745, 9.134], [-6.354, 7.75, 9.131], [-6.351, 2.586, 9.123], [0.001, 2.593, 9.124], [-3.177, 2.556, 9.138], [-9.517, 9.701, 9.111], [-9.531, 4.532, 9.117], [-6.352, 4.536, 9.123], [0.002, 4.545, 9.15], [-3.188, 4.514, 9.092], [-9.522, 5.179, 10.978], [-6.364, 5.177, 10.994], [-3.228, 5.175, 10.913], [-9.478, 10.355, 10.95], [0.003, 5.175, 11.055], [-9.52, 7.116, 10.984], [-6.354, 7.113, 10.98], [-3.182, 7.109, 10.961], [0.004, 1.954, 10.964], [-3.185, 1.935, 10.992], [-7.933, 7.749, 11.962], [-4.762, 7.736, 11.901], [-4.782, 2.57, 11.934], [1.592, 2.555, 11.932], [-1.585, 2.571, 11.912], [-11.073, 4.523, 11.907], [-7.95, 4.521, 11.846], [-4.795, 4.519, 11.89], [1.664, 4.522, 11.863], [-1.664, 4.527, 11.824], [-6.207, 12.604, 14.199], [-16.783, 12.651, 14.301], [-11.472, 12.575, 14.344], [-8.798, 12.305, 14.23], [-16.214, 17.578, 14.197], [-14.083, 12.46, 14.352], [-7.58, 9.917, 14.072], [-14.529, 15.23, 14.036], [-9.557, 14.859, 14.732], [-10.326, 10.058, 13.89], [-17.559, 15.209, 13.984], [-11.945, 15.244, 13.831], [-8.966, 10.619, 16.561], [-16.395, 15.805, 16.465], [-14.304, 10.81, 16.684], [-11.617, 10.965, 16.743], [-6.35, 10.867, 16.566], [-13.776, 16.069, 16.605], [-7.484, 13.497, 16.606], [-18.096, 13.457, 16.657], [-12.745, 13.561, 16.626], [-10.092, 13.22, 16.701], [-7.99, 8.079, 16.48], [-15.376, 13.356, 16.587], [-8.684, 14.366, 18.945], [-19.272, 14.366, 18.945], [-13.978, 14.366, 18.945], [-9.214, 9.194, 18.946], [-16.625, 14.366, 18.946], [-11.331, 14.366, 18.946], [-10.272, 11.78, 18.946], [-17.684, 16.953, 18.946], [-15.566, 11.78, 18.946], [-7.626, 11.78, 18.946], [-15.037, 16.953, 18.946], [-12.919, 11.78, 18.946], [-6.214, 12.642, 21.26], [-16.802, 12.642, 21.26], [-11.508, 12.642, 21.26], [-8.861, 12.642, 21.26], [-16.272, 17.815, 21.26], [-14.155, 12.642, 21.26], [-7.802, 10.056, 21.26], [-15.213, 15.228, 21.26], [-9.92, 15.228, 21.26], [-10.449, 10.056, 21.26], [-17.86, 15.228, 21.26], [-12.566, 15.228, 21.26]]}, "structure_relaxed_by_DFT": {"cell_angstrom": [[3.176, 5.173, 0.0], [-12.705, 5.173, 0.0], [0.0, 0.0, 26.76]], "elements": ["Ga", "Ga", "Ga", "Ga", "Ga", "N", "N", "N", "N", "N", "Ga", "Ga", "Ga", "Ga", "Ga", "N", "N", "N", "N", "N", "Ga", "Ga", "Ga", "Ga", "Ga", "N", "N", "N", "N", "N", "Ga", "Ga", "Ga", "Ga", "Ga", "N", "N", "N", "N", "N", "Ga", "Ga", "Ga", "Ga", "Ga", "N", "N", "N", "N", "N", "Ga", "Ga", "Ga", "Ga", "Ga", "N", "N", "N", "N", "N", "Pt", "Pt", "Pt", "Pt", "Pt", "Pt", "Pt", "Pt", "Pt", "Sn", "Sn", "Sn", "Pt", "Pt", "Pt", "Pt", "Pt", "Pt", "Pt", "Pt", "Pt", "Sn", "Sn", "Sn", "Pt", "Pt", "Pt", "Pt", "Pt", "Pt", "Pt", "Pt", "Pt", "Sn", "Sn", "Sn", "Pt", "Pt", "Pt", "Pt", "Pt", "Pt", "Pt", "Pt", "Pt", "Sn", "Sn", "Sn"], "positions_angstrom": [[-9.53, 5.331, 5.717], [-6.354, 5.331, 5.717], [-3.177, 5.331, 5.717], [-0.001, 0.158, 5.717], [-0.001, 5.331, 5.717], [-9.53, 7.125, 5.5], [-6.354, 7.125, 5.5], [-3.178, 7.125, 5.5], [-0.002, 1.953, 5.5], [-3.178, 1.953, 5.5], [-7.942, 7.743, 6.298], [-4.766, 7.743, 6.298], [-4.766, 2.57, 6.298], [-11.118, 7.743, 6.298], [-1.59, 2.57, 6.298], [-7.942, 9.685, 6.34], [-7.942, 4.512, 6.34], [-4.765, 4.512, 6.34], [1.587, 4.512, 6.34], [-1.589, 4.512, 6.34], [-7.941, 5.181, 8.232], [-4.764, 5.181, 8.232], [-1.588, 5.181, 8.232], [-11.117, 5.181, 8.232], [1.588, 5.181, 8.232], [-7.941, 7.13, 8.232], [-4.764, 7.13, 8.232], [-4.764, 1.957, 8.232], [-11.117, 7.13, 8.232], [-1.588, 1.957, 8.232], [-9.526, 7.745, 9.13], [-6.356, 7.752, 9.125], [-6.352, 2.585, 9.114], [0.001, 2.596, 9.118], [-3.178, 2.555, 9.138], [-9.517, 9.697, 9.098], [-9.531, 4.532, 9.106], [-6.351, 4.535, 9.112], [0.001, 4.549, 9.153], [-3.188, 4.51, 9.088], [-9.522, 5.184, 10.953], [-6.362, 5.183, 10.966], [-3.232, 5.173, 10.903], [-9.473, 10.356, 10.922], [0.002, 5.178, 11.053], [-9.512, 7.118, 10.984], [-6.355, 7.117, 10.975], [-3.179, 7.105, 10.949], [0.004, 1.954, 10.956], [-3.186, 1.938, 11.005], [-7.926, 7.765, 11.969], [-4.76, 7.735, 11.876], [-4.794, 2.582, 11.924], [1.595, 2.557, 11.92], [-1.576, 2.572, 11.906], [-11.069, 4.526, 11.858], [-7.946, 4.515, 11.795], [-4.805, 4.519, 11.857], [1.67, 4.517, 11.835], [-1.668, 4.525, 11.813], [-6.217, 12.637, 14.198], [-16.808, 12.64, 14.278], [-11.482, 12.555, 14.34], [-8.814, 12.333, 14.222], [-16.253, 17.585, 14.222], [-14.108, 12.47, 14.354], [-7.543, 9.967, 14.026], [-14.541, 15.236, 14.008], [-9.538, 14.907, 14.684], [-10.294, 10.067, 13.852], [-17.542, 15.222, 13.909], [-11.95, 15.242, 13.828], [-8.98, 10.579, 16.527], [-16.408, 15.754, 16.442], [-14.311, 10.756, 16.658], [-11.623, 10.958, 16.73], [-6.366, 10.849, 16.528], [-13.796, 16.056, 16.574], [-7.54, 13.481, 16.544], [-18.133, 13.45, 16.601], [-12.789, 13.555, 16.568], [-10.13, 13.245, 16.677], [-8.024, 8.076, 16.49], [-15.413, 13.315, 16.59], [-8.677, 14.344, 18.919], [-19.265, 14.344, 18.919], [-13.971, 14.344, 18.919], [-9.207, 9.171, 18.92], [-16.618, 14.344, 18.92], [-11.324, 14.344, 18.92], [-10.266, 11.757, 18.92], [-17.677, 16.93, 18.92], [-15.559, 11.757, 18.92], [-7.619, 11.757, 18.92], [-15.03, 16.93, 18.92], [-12.912, 11.757, 18.92], [-6.207, 12.619, 21.234], [-16.794, 12.619, 21.234], [-11.501, 12.619, 21.234], [-8.854, 12.619, 21.234], [-16.265, 17.792, 21.234], [-14.148, 12.619, 21.234], [-7.795, 10.033, 21.234], [-15.206, 15.206, 21.234], [-9.913, 15.206, 21.234], [-10.442, 10.033, 21.234], [-17.853, 15.206, 21.234], [-12.56, 15.206, 21.234]]}, "run_times": ["search of a film's placings with PET-MAD (108 atoms): 129 s on 16 vCPUs (AMD EPYC).", "r²SCAN+rVV10 relaxation of a slab, 5 runs (48 to 108 atoms): 62 to 480 s each on 16 vCPUs (AMD EPYC, Intel Xeon).", "r²SCAN+rVV10 levels of a slab (108 atoms): 146 s on 16 vCPUs (Intel Xeon)."]}